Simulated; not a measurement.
{"formula": "GeTe", "space_group": "Pnma", "property": "Bader charges", "method": {"name": "r²SCAN+rVV10, with Bader's analysis of the density", "program": "our DFT code", "known_error": "In our tests on over 100 crystals, our DFT code's and VASP's mean charges of an element differed by 0.01 e in the median, and by about 0.3 e at most, in perchlorates, where our DFT code's match a calculation with all the electrons."}, "notes": ["A Bader charge is not an oxidation state: in a salt it's usually smaller, and in an alloy it also counts how the atoms share the space.", "Our own script averages the atoms' charges, and gives any maximum of the density on a bond between two like atoms of a non-metal or metalloid to those atoms.", "The values leave out spin–orbit coupling."], "caution": "The crystal's structure or ground state is in some doubt; see the notes after the results.", "structure": {"cell": {"a": 11.819, "b": 4.141, "c": 4.633}, "sites": [["Ge", "4c", 0.13, 0.25, 0.0944], ["Te", "4c", 0.358, 0.25, 0.9926]], "relaxed_in": "r²SCAN+rVV10", "starting_structure": "a calculated one from the Materials Project"}, "values": {"mean_charges_e": {"Ge": 0.4, "Te": -0.4}, "mean_basin_volumes_Å3": {"Ge": 22.7, "Te": 34.0}}, "ground_state": {"method": "r²SCAN+rVV10", "program": "our DFT code", "energy_above_hull_meV_per_atom": 57, "magnetic_order": "none"}, "notes_on_the_results": {"notes": ["The remaining notes are on the crystal's structure and ground state.", "Started from a learned potential's guess instead, DFT relaxes the crystal into another form, with space group Pnma and 26.71 Å³ per atom, which is 15 meV per atom lower.", "The crystal lies 57 meV per atom above another structure of this formula, one from Alexandria in space group R-3m.", "Another structure of this formula, one from the Materials Project in space group R3m, lies 32 meV per atom below the crystal.", "In r²SCAN+rVV10, a gap as narrow as this crystal's is often half the real one, or less."]}, "run_times": {"this_property": ["Our DFT code, r²SCAN+rVV10 single point with Bader charges (8 atoms, 168 k-points): 37 s on 4 vCPUs (Intel Xeon)."]}}